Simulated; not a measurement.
{"material": "amorphous Ge₃₆Sb₂₆Se₃₈", "nominal_atomic_percent": {"Ge": 36.0, "Sb": 26.0, "Se": 38.0}, "how_its_cells_were_made": "A learned potential (a NEP) cooled 6 melts of about 100 atoms (starting temperature 1200 K) at 0.7 K/ps, under 0.3 GPa, and another, PET-MAD, annealed them. VASP, in r²SCAN+rVV10 without spin, then relaxed each glass's atoms and volume at 0 K. The melts were cooled under a load, which was chosen to bring six trial glasses near their measured densities. So fast a quench leaves more disorder than a real glass has, and the composition may really crystallise or unmix.", "cell": "Number 3 of 6. One cell's values scatter about the glass's.", "atoms_in_the_cell": {"Ge": 36, "Sb": 26, "Se": 38}, "structure": {"method": "A learned potential's quench, last relaxed in r²SCAN+rVV10 by our DFT code.", "cubic_cell_side_angstrom": 14.052, "positions_angstrom": {"Ge": [[3.51, 6.71, 6.36], [8.96, 7.8, 5.13], [3.95, 11.88, 0.51], [0.49, 6.92, 4.14], [0.11, 8.68, 0.41], [8.49, 2.86, 10.0], [11.98, 9.01, 10.1], [12.29, 1.59, 8.89], [11.53, 6.1, 13.92], [11.54, 0.58, 3.64], [10.55, 12.46, 9.0], [12.71, 11.44, 9.75], [5.11, 4.08, 9.0], [12.64, 4.02, 3.22], [1.77, 1.12, 1.19], [4.19, 1.81, 9.27], [2.14, 9.9, 5.6], [9.43, 4.25, 8.18], [2.12, 8.84, 1.94], [10.63, 11.06, 4.66], [10.46, 12.69, 1.03], [1.18, 1.39, 5.05], [6.6, 12.15, 3.47], [0.98, 12.49, 9.59], [12.84, 4.92, 10.22], [6.28, 4.96, 6.91], [5.39, 0.39, 2.89], [3.62, 12.49, 7.68], [10.23, 9.96, 13.39], [1.78, 1.61, 10.22], [8.0, 12.24, 1.27], [0.13, 3.16, 11.44], [13.84, 6.62, 13.16], [7.47, 0.66, 9.35], [13.82, 12.53, 0.01], [5.14, 0.01, 0.47]], "Sb": [[4.75, 4.32, 1.33], [6.12, 8.21, 11.37], [5.75, 7.01, 1.9], [12.12, 4.05, 7.8], [14.0, 7.29, 10.61], [8.84, 6.78, 9.0], [7.18, 10.39, 8.58], [11.08, 8.16, 7.71], [7.88, 6.4, 0.0], [9.36, 5.37, 2.27], [6.89, 0.38, 6.69], [2.83, 5.41, 9.62], [0.62, 9.15, 7.65], [12.38, 1.16, 11.52], [6.14, 2.93, 3.42], [11.64, 8.93, 1.4], [4.07, 7.83, 13.33], [3.57, 5.14, 12.35], [4.36, 7.7, 8.88], [7.1, 3.56, 13.8], [3.21, 10.49, 12.34], [9.68, 10.64, 7.26], [2.87, 10.16, 9.16], [1.13, 4.34, 13.67], [6.97, 7.85, 7.09], [9.97, 2.64, 12.27]], "Se": [[4.35, 4.62, 5.44], [12.16, 3.88, 0.85], [4.43, 1.14, 6.89], [0.8, 3.43, 3.63], [13.29, 11.36, 7.33], [3.62, 1.56, 13.59], [1.91, 6.36, 2.37], [4.01, 8.59, 4.89], [10.83, 0.3, 7.54], [0.21, 10.42, 12.8], [3.17, 1.39, 3.28], [5.75, 10.75, 11.57], [11.05, 2.77, 4.49], [5.0, 10.69, 2.31], [8.69, 9.76, 3.74], [1.12, 6.22, 6.3], [8.01, 10.05, 0.17], [6.73, 4.37, 10.78], [13.6, 13.72, 4.28], [9.94, 8.79, 11.37], [11.34, 0.8, 1.24], [5.94, 11.8, 6.74], [8.81, 13.1, 10.53], [12.31, 11.41, 2.04], [8.11, 3.31, 6.35], [0.41, 9.36, 3.87], [10.8, 5.1, 11.67], [1.86, 12.58, 1.55], [5.45, 0.3, 10.58], [10.95, 12.15, 12.8], [7.48, 6.15, 3.94], [12.25, 6.28, 3.92], [8.44, 2.87, 2.02], [2.62, 12.19, 5.43], [1.67, 13.69, 11.63], [0.5, 0.67, 8.3], [9.63, 13.35, 4.29], [7.37, 13.94, 13.64]]}}, "density": {"method": "The volume that VASP's r²SCAN+rVV10 gave after the learned potential's quench.", "known_error": "It was about 4% under the measured density in 32 chalcogenide glasses and films.", "g_per_cm3": 5.26}, "thermal_conductivity": {"method": "Calculated by the harmonic theory of Allen and Feldman, in r²SCAN+rVV10 without spin, by our plane-wave PAW DFT code. That relaxed the cell's atoms again at its volume, to 0.003 eV/Å, and found its force constants by perturbation theory, at 300 eV and Γ. They were interpolated to 4×4×4 wavevectors. The long-ranged forces of the Born charges are left out in this cell, where the filled and empty levels at that k-point, which may be a defect's, lie within 0.5 eV, and the levels there are smeared by 0.05 eV. A mode's diffusivity sums its couplings to the others by the heat flux, and we gave that sum's delta function a Gaussian's standard deviation of 0.4 meV, which is four spacings of the lower half of the modes. The modes have Bose–Einstein statistics, and the structure is frozen at every temperature. Anharmonicity, the long free paths of sound waves, any electrons' heat and a film's interfaces are left out.", "known_error": "It usually reads low, and it failed its check on changes. For about 35 chalcogenide glasses and films at room temperature, it gave a median of about 0.75 of the measured value, and 0.6 to 1.15 for eight in ten. Most bulk selenides read about 0.7, as did Ge₂Sb₂Te₅, the best-measured film, while one laboratory's films and two Te-rich glasses mostly read high. It followed the changes among bulk Ge–Ga–Se glasses, but among like tellurides it did worse than assuming none. Other temperatures are unchecked, and many such glasses soften or crystallise below 600 K.", "cautions": ["Some of these results are doubtful; see the notes after them."], "at_300_k_w_per_m_k": 0.173, "along_x_y_and_z_at_300_k_w_per_m_k": [0.19, 0.181, 0.147], "by_temperature_w_per_m_k": {"100 K": 0.158, "150 K": 0.167, "200 K": 0.17, "250 K": 0.172, "300 K": 0.173, "400 K": 0.174, "500 K": 0.174, "600 K": 0.174}, "notes_on_the_results": {"cautions": ["In this cell, some interpolated modes away from Γ are imaginary, and are left out."]}}, "run_times": ["r²SCAN+rVV10 relaxation, perturbation theory and Allen–Feldman sums in our DFT code (100 atoms): 872 s on 16 vCPUs (AMD EPYC)."]}